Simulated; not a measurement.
{"formula": "RbKTe", "space_group": "Pnma", "property": "band gap", "method": {"name": "HSE06, without phonons or spin–orbit coupling, but for the values that name the coupling", "program": "dft", "known_error": "In our tests on 150 semiconductors to which it gave 1 to 4 eV, HSE06 missed the measured gap by 0.3 eV on average, and was up to about 1 eV too narrow in ionic ones."}, "notes": ["The change that spin–orbit coupling makes to the gap is from HSE06 made self-consistent with it.", "In our tests on 16 gaps under 4 eV, HSE06 with the coupling was 0.2 eV narrower than measured on average, and it can be 1 eV narrower in an ionic crystal."], "structure": {"cell": {"a": 8.906, "b": 5.451, "c": 10.41}, "sites": [["Rb", "4c", 0.0238, 0.25, 0.1837], ["K", "4c", 0.1506, 0.25, 0.5736], ["Te", "4c", 0.2607, 0.25, 0.889]], "relaxed_in": "r²SCAN+rVV10", "starting_structure": "a calculated one from the Alexandria database"}, "values": {"band_gap_eV": 2.78, "gap_type": "direct", "valence_top_at": "Γ", "conduction_bottom_at": "Γ", "least_direct_gap_eV": 2.78, "band_gap_with_spin_orbit_eV": 2.58, "least_direct_gap_with_spin_orbit_eV": 2.58}, "ground_state": {"method": "r²SCAN+rVV10", "program": "dft", "energy_above_hull_meV_per_atom": 0, "band_gap_eV": 2.46, "band_gap_with_spin_orbit_eV": 2.29, "magnetic_order": "none"}, "run_times": {"this_property": ["HSE06 single point with band energies (12 atoms, 45 k-points, bands at 7 k-points): 44 s on 32 vCPUs (Intel Xeon).", "HSE06 single point (12 atoms, 12 k-points): 13 s on 16 vCPUs (Intel Xeon).", "HSE06+SOC single point (12 atoms, 12 k-points): 2.0 min on 16 vCPUs (Intel Xeon).", "Together these used 59 vCPU-minutes."]}}